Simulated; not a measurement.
{"formula": "C3H7N3O4S", "space_group": "P2_1/c", "property": "Bader charges", "method": {"name": "r²SCAN+rVV10, with Bader's analysis of the density", "program": "our DFT code", "known_error": "In our tests on over 100 crystals, our DFT code's and VASP's mean charges of an element differed by 0.01 e in the median, and by about 0.3 e at most, in perchlorates, where our DFT code's match a calculation with all the electrons."}, "notes": ["Sites are numbered by element in the order of the structure's list, and are given only where an element's atoms differ by 0.05 e or more.", "A Bader charge is not an oxidation state: in a salt it's usually smaller, and in an alloy it also counts how the atoms share the space.", "Our own script averages the atoms' charges, and gives any maximum of the density on a bond between two like atoms of a non-metal or metalloid to those atoms.", "The remaining notes are on the crystal's structure and ground state.", "In a crystal of molecules, the gap in r²SCAN+rVV10 was typically 35 to 45% narrower than by G₀W₀ in our tests."], "values": {"mean_charges_e": {"C": 0.84, "H": 0.26, "O": -1.25, "N": -1.1, "S": 3.93}, "charges_of_unlike_sites_e": {"C1": 0.36, "C2": 1.79, "C3": 0.36, "H1": 0.53, "H2": 0.06, "H3": 0.06, "H4": 0.53, "H5": 0.1, "H6": 0.51, "H7": 0.05, "O1": -0.8, "O2": -1.39, "O3": -1.4, "O4": -1.4, "N1": -0.72, "N2": -1.29, "N3": -1.28}, "mean_basin_volumes_Å3": {"C": 6.8, "H": 4.7, "O": 16.2, "N": 13.1, "S": 4.0}}, "structure": {"cell": {"a": 5.437, "b": 12.007, "c": 10.5, "beta": 108.24}, "sites": [["C", "4e", 0.028, 0.0146, 0.308], ["C", "4e", 0.028, 0.6077, 0.641], ["C", "4e", 0.2696, 0.0339, 0.2638], ["H", "4e", 0.1015, 0.736, 0.5286], ["H", "4e", 0.0799, 0.5018, 0.915], ["H", "4e", 0.1088, 0.5837, 0.2193], ["H", "4e", 0.2192, 0.1354, 0.7469], ["H", "4e", 0.2935, 0.1203, 0.2398], ["H", "4e", 0.3318, 0.5448, 0.586], ["H", "4e", 0.4457, 0.0053, 0.34], ["O", "4e", 0.2309, 0.2388, 0.4294], ["O", "4e", 0.331, 0.6786, 0.9912], ["O", "4e", 0.427, 0.6301, 0.4418], ["O", "4e", 0.4482, 0.2151, 0.6747], ["N", "4e", 0.0417, 0.1904, 0.9503], ["N", "4e", 0.0873, 0.0851, 0.7683], ["N", "4e", 0.2149, 0.5361, 0.6439], ["S", "4e", 0.4938, 0.7472, 0.4435]], "relaxed_in": "r²SCAN+rVV10", "starting_structure": "a measured one from the Crystallography Open Database"}, "ground_state": {"method": "r²SCAN+rVV10", "program": "our DFT code", "energy_above_hull_meV_per_atom": 248, "magnetic_order": "none"}, "run_times": {"this_property": ["Our DFT code, r²SCAN+rVV10 single point with Bader charges (72 atoms, 60 k-points): 27 s on 16 vCPUs (Intel Xeon)."]}}